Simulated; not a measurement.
{"material": "Pm-3m YAg(111) on P6₃/mmc WB₂(0001)", "family": "joints between two conductors", "design": {"substrate": "WB2", "film": "YAg", "fit": 1}, "method": "One abrupt interface between two stoichiometric slabs in vacuum, at 0 K, with the film strained to the substrate. Indices are on the axes of each space group's standard setting. Each crystal was relaxed beforehand in r²SCAN+rVV10 in VASP. The learned potential PET-MAD ranked its faces and endings, and with D3 chose the arrangement, and but for magnetic metals and some other magnets set the film's thinning and inner displacements and each slab's far face, which DFT holds as they are. r²SCAN+rVV10 in our DFT code (PAW, 480 eV, dipole correction) relaxed up to 6 Å on each side of the interface, and the same atoms of each slab alone, for up to three pairs of endings. The values are those of the pair with the highest work of separation less the cost of its two cuts, which is the potential's less what the bare slabs gain in DFT.", "check_against_measurements": {"summary": "The works were compared with published values for 30 pairs. The 6 pairs of solid elements, whose values rest on estimated surface energies, were 0.27 J/m² off (root mean square), but the 24 of a metal on a carbide, nitride or boride, mostly measured as liquid drops and then raised by 28% (the median by which the solid metals' calculated surface energies exceed their liquids' measured surface tensions), were 1.3 J/m² too high on average, and their differences hardly beat predicting none (1.15 against 1.26 J/m²). The work functions of 41 faces, nearly all of elements, were 0.31 eV off, and 0.11 eV too low on average. Works between other compounds, and the distance, are unchecked. About a fifth of the library was added after this comparison: most of its magnets, ordered alloys and semimetals, every crystal of over 24 atoms, and those with Pr, Nd or a noble gas.", "properties": {"work of separation": {"bar": "missed, with an error in a change of 1.18 J/m², against a bar of 0.45 and 1.44 for predicting no change", "least_change_taken_as_resolved": "1.45 J/m²"}, "contact potential": {"bar": "missed, with an error in a change of 0.41 eV, against a bar of 0.30 and 0.82 for predicting no change", "least_change_taken_as_resolved": "0.45 eV"}}}, "warnings": ["Nothing tests how far the two crystals would react in time, or whether this interface could be grown. Other faces, endings or oxygen contents can give very different values."], "substrate": {"formula": "WB2", "space_group": "P6_3/mmc", "lattice_lengths_A": [3.006, 3.006, 13.93], "face": "(0001)", "cells_in_the_ending": 1, "outer_planes_before_relaxing": "B₂, W at 1.6 Å", "on_the_relaxed_bare_face": "each element's outermost atom lies at a depth of 0.0 Å for B and 1.6 Å for W", "bare_work_function_eV": 6.42}, "film": {"formula": "YAg", "space_group": "Pm-3m", "lattice_lengths_A": [3.61, 3.61, 3.61], "face": "(111)", "cells_in_the_ending": 1, "outer_planes_before_relaxing": "Ag, Y at 1.0 Å, Ag at 2.1 Å", "on_the_relaxed_bare_face": "each element's outermost atom lies at a depth of 0.0 Å for Ag and 0.7 Å for Y", "note": "The lattice lengths are the unstrained crystal's, and the bare levels the strained film's.", "bare_work_function_eV": 3.36}, "fit": "1 cell of YAg(111) on 3 of WB₂(0001), with [1-10] along [1-100], in 23.5 Å² and 48 atoms; the film is strained by +2.0% and +2.0% in the plane and −1.4% along its normal", "values": {"work_of_separation_J_per_m2": 3.02, "shortest_distance_across_A": 2.55, "contact_potential_eV": -3.06}, "standard_errors": {"work_of_separation_J_per_m2": 0.04, "contact_potential_eV": 0.76, "shortest_distance_across_A": 0.2}, "definitions": {"work_of_separation_J_per_m2": "The energy to part the interface into two relaxed slabs, with the film still strained.", "shortest_distance_across_A": "The shortest distance between an atom of the substrate and one of the film.", "contact_potential_eV": "The film's work function less the substrate's, on the bare faces that join.", "standard_errors": "Rough allowances for tied endings, a field in a slab, charge in r²SCAN's bands or a semimetal's gap on the k-mesh. They aren't statistical, and leave out the method's own error."}, "search": ["the learned potential PET-MAD, with D3's dispersion, relaxed 32 placings of 4 pairs of endings, and has a work of separation of 3.20 J/m² for this one", "WB₂ ends, before relaxing and in one cell of its face, in B₂, W at 1.6 Å", "YAg ends, before relaxing and in one cell of its face, in Ag, Y at 1.0 Å, Ag at 2.1 Å"], "other_endings": ["in the same DFT with WB₂ ending in W, B at 1.6 Å, B at 2.2 Å, which ranks 0.05 J/m² behind: contact potential −1.54 eV and work of separation 3.00 J/m², with a bare work function of 4.90 eV for WB₂ and Ag–W nearest across (its joined cell's furthest atom, of Ag, moved 1.23 Å; less sure, for a rearranged joined cell)", "in the same DFT with WB₂ ending in W, B at 1.6 Å, B at 2.2 Å and YAg ending in Y, Ag at 1.0 Å, Y at 2.1 Å, which ranks 0.12 J/m² behind: contact potential −2.19 eV and work of separation 2.93 J/m², with a bare work function of 4.90 eV for WB₂, a bare work function of 2.71 eV for YAg and Y–W nearest across (its joined cell's furthest atom, of Y, moved 0.56 Å)", "another pair of endings ties with the first, in this ranking or in the potential's alone, so its values could have come first"], "bonding": "shortest distance across 2.55 Å (Ag–B, the film's atom first); contacts within 1.17 times their covalent radii and 0.7 Å of both atoms' shortest: Ag–B 25.6 per nm² at 2.55 Å, Y–B 25.6 per nm² at 2.75–2.76 Å", "structure": {"cell_A": [[0.0, 5.206, 0.0], [-4.509, -2.603, 0.0], [0.0, 0.0, 38.4]], "symbols": "W B B W B B W B B W B B W B B W B B W B B W B B W B B W B B W B B W B B Y Ag Y Ag Y Ag Y Ag Y Ag Y Ag", "substrate_atoms": 36, "positions_from_the_learned_potential_A": [[-3.0, 1.74, 6.73], [-1.5, 0.87, 8.22], [-3.01, 1.74, 8.86], [-1.5, 0.87, 10.46], [-3.01, 0.0, 12.03], [-3.01, 1.74, 12.03], [-1.5, 0.87, 13.62], [-3.01, 1.73, 15.18], [-1.5, 0.87, 15.84], [-3.01, 1.74, 17.39], [-3.02, 0.01, 19.04], [-1.51, 0.88, 19.04], [-4.51, -0.87, 6.73], [-3.0, 3.47, 8.22], [-4.51, -0.87, 8.86], [-3.01, 3.47, 10.46], [0.0, 0.0, 12.03], [-4.51, -0.87, 12.03], [-3.01, -1.74, 13.62], [-0.0, 1.73, 15.19], [-3.01, -1.74, 15.84], [-0.0, 1.74, 17.41], [-4.5, 2.61, 19.04], [-3.02, 3.46, 19.04], [-1.5, -0.87, 6.73], [-4.51, 0.87, 8.22], [-1.5, -0.87, 8.86], [-4.51, 0.87, 10.46], [-1.5, 2.6, 12.03], [-1.5, 4.34, 12.03], [-4.51, 0.87, 13.62], [-1.51, -0.87, 15.19], [-0.0, 3.47, 15.84], [-1.51, -0.87, 17.4], [-1.51, 2.59, 19.04], [-4.49, 0.86, 19.04], [-0.0, 1.74, 31.67], [-3.01, 1.74, 30.74], [-1.5, -0.87, 29.76], [-0.01, 1.73, 28.75], [-3.01, 1.73, 27.72], [-1.5, 4.34, 26.68], [-4.51, -0.87, 25.65], [-3.01, 1.74, 24.58], [-1.51, -0.87, 23.67], [-0.0, 1.75, 22.57], [-3.01, 1.74, 21.1], [-1.51, -0.87, 20.85]], "relaxed_positions_A": [[-3.0, 1.74, 6.73], [-1.5, 0.87, 8.22], [-3.01, 1.74, 8.86], [-1.5, 0.87, 10.46], [-3.01, 0.0, 12.03], [-3.01, 1.74, 12.03], [-1.5, 0.87, 13.62], [-3.0, 1.73, 15.22], [-1.5, 0.87, 15.85], [-3.01, 1.73, 17.4], [-3.02, 0.0, 19.03], [-1.5, 0.88, 19.03], [-4.51, -0.87, 6.73], [-3.0, 3.47, 8.22], [-4.51, -0.87, 8.86], [-3.01, 3.47, 10.46], [0.0, 0.0, 12.03], [-4.51, -0.87, 12.03], [-3.01, -1.74, 13.62], [0.0, 1.73, 15.22], [-3.0, -1.74, 15.85], [0.0, 1.73, 17.42], [-4.5, 2.61, 19.03], [-3.01, 3.46, 19.03], [-1.5, -0.87, 6.73], [-4.51, 0.87, 8.22], [-1.5, -0.87, 8.86], [-4.51, 0.87, 10.46], [-1.5, 2.6, 12.03], [-1.5, 4.34, 12.03], [-4.51, 0.87, 13.62], [-1.5, -0.87, 15.23], [0.0, 3.47, 15.85], [-1.5, -0.87, 17.41], [-1.5, 2.59, 19.03], [-4.5, 0.86, 19.03], [0.01, 1.77, 31.73], [-3.0, 1.76, 30.8], [-1.49, -0.84, 29.82], [0.0, 1.76, 28.81], [-3.0, 1.76, 27.78], [-1.49, 4.36, 26.74], [-4.5, -0.84, 25.71], [-3.01, 1.74, 24.6], [-1.5, -0.86, 23.74], [0.01, 1.76, 22.72], [-3.01, 1.73, 21.17], [-1.5, -0.87, 20.89]], "largest_force_eV_per_A": 0.01}, "run_times": ["structure search with the learned potential PET-MAD and D3 (48 atoms): 103 s on 16 vCPUs (AMD EPYC).", "r²SCAN+rVV10 relaxation of a slab in our DFT code, 7 runs (12 to 48 atoms): 25 to 92 s each on 16 vCPUs (Intel Xeon).", "r²SCAN+rVV10 single point of a slab in our DFT code, 7 runs (12 to 48 atoms): 28 to 117 s each on 16 vCPUs (Intel Xeon)."]}